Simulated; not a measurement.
{"formula": "LaNi2", "space_group": "Fd-3m", "property": "plasma frequency and Fermi velocity", "method": {"name": "r²SCAN", "program": "The DFT code and BoltzTraP2 26.3.1", "known_error": "In our tests on 28 metals, its plasma frequencies missed the measured ones by 13% in the median and were mostly too high, most of all in the magnets Fe and FeSn, at 1.7 and 2.6 times the measured."}, "notes": ["BoltzTraP2 interpolated the bands from 195 irreducible k-points. The sums over the Fermi surface are at 300 K, without spin–orbit coupling. The plasma frequency is Drude's, unscreened. All electrons are taken to have one mean free path λ, which isn't calculated. Correlations that make electrons heavier are left out."], "structure": {"origin_choice": 2, "cell": {"a": 7.311}, "sites": [["La", "8a", 0.125, 0.125, 0.125], ["Ni", "16d", 0.5, 0.5, 0.5]], "relaxed_in": "r²SCAN", "starting_structure": "a calculated one from the Materials Project"}, "values": {"plasma_frequency_eV": 3.67, "rms_fermi_velocity_1e5_m_per_s": 4.22, "resistivity_times_mean_free_path_1e-16_ohm_m2": 15.8}, "ground_state": {"method": "r²SCAN", "program": "dft", "energy_above_hull_meV_per_atom": 25, "magnetic_order": "none"}, "run_times": {"this_property": ["r²SCAN single point with band energies, 5 runs (6 atoms, 8×8×8 k-mesh): from 8 s (bands at 35 k-points) to 28 s (bands at 320 k-points) on 4 vCPUs (Intel Xeon), summing to 89 s.", "BoltzTraP2, band interpolation and Boltzmann transport, 3 runs (6 atoms, 7 bands): from 5 s (35 irreducible k-points) to 6 s (195 irreducible k-points) on 4 vCPUs (AMD EPYC), summing to 16 s.", "Together these used 7.0 vCPU-minutes."]}}